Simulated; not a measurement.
{"formula": "Rb2GaPu3O12", "space_group": "C2/m", "property": "effective masses", "method": {"name": "r²SCAN without spin–orbit coupling or phonons, as the bare bands' conductivity masses, averaged over each edge's carriers at 300 K", "program": "The DFT code and BoltzTraP2 26.3.1"}, "notes": ["A carrier's mass is the harmonic mean over directions.", "The distance to the next band is the least at one k-point, among the states within 0.1 eV of the edge.", "A density-of-states mass is that of one band with both spins which would hold as many carriers.", "The moments are held in their order, which a real crystal may have lost at 300 K. Another order, even of nearly the same energy, can halve or double a heavy mass.", "Values are capped at 50 mₑ. A heavier mass is only rough, and the interpolation's noise can make it far too light.", "In reality an actinide's 5f bands are much changed by spin–orbit coupling and by correlation, which are left out, so the figures for any edge that is made of them are only a rough guide.", "Coordinates of k are in the reciprocal axes of the conventional cell.", "The remaining notes are on the crystal's structure and ground state.", "A partly filled 5f shell has several states in r²SCAN, and a calculation can end in one that is up to 0.1 eV per atom above the lowest, with another gap and another ranking of the magnetic orders. An order of the 5f electrons can distort a crystal far more here than it really does: in our tests it strained a cubic one by 3.5%.", "r²SCAN puts the filled 5f levels of plutonium too high and the empty ones too low, so the real gap may be much wider than r²SCAN's, as it was by 1.5 to 2 eV in our tests of three dioxides.", "With spin–orbit coupling a gap in r²SCAN is usually too narrow, so it needn't be nearer the real one than the gap without.", "r²SCAN can choose the wrong magnetic order, or give one to a crystal that really has none."], "caution": "Some of these results are doubtful; see the notes after them.", "values": {"electron_mass_mₑ": 5.4, "electron_masses_by_direction_mₑ": {"at 27° from the normal to the ab plane": 3.5, "along b": 7.2, "at 5° from [10−1]": 8.0}, "electron_density_of_states_mass_mₑ": 2.9, "effective_density_of_conduction_states_at_300_K_per_cm3": 1.2e+20, "conduction_bottom_at": "Γ", "distance_to_the_next_conduction_band_of_its_spin_eV": 0.03, "distance_to_the_conduction_bottom_of_the_other_spin_eV": 0.31, "hole_mass_mₑ": 20, "hole_masses_by_direction_mₑ": {"at 22° from [101]": 14, "along b": 16, "at 10° from [10−1]": "over 50"}, "hole_density_of_states_mass_mₑ": 10, "effective_density_of_valence_states_at_300_K_per_cm3": 7.9e+20, "valence_top_at": "near k = (0, 0.52, 0.5)", "distance_to_the_next_valence_band_of_its_spin_eV": 0.0, "distance_to_the_valence_top_of_the_other_spin_eV": 0.71}, "structure": {"cell": {"a": 12.326, "b": 7.794, "c": 7.363, "beta": 120.61}, "sites": [["Rb", "4i", 0.3594, 0, 0.6081], ["Ga", "2a", 0, 0, 0], ["Pu", "2c", 0, 0, 0.5], ["Pu", "4e", 0.25, 0.25, 0], ["O", "4i", 0.0563, 0, 0.2953], ["O", "4i", 0.3237, 0, 0.0705], ["O", "8j", 0.1256, 0.1838, 0.062], ["O", "8j", 0.1278, 0.1832, 0.6651]], "relaxed_in": "r²SCAN", "starting_structure": "a calculated one from the Alexandria database"}, "ground_state": {"method": "r²SCAN", "program": "dft", "energy_above_hull_meV_per_atom": 91, "magnetic_order": "ferrimagnetic"}, "notes_on_the_results": {"notes": ["Holes, whose edge lies at a point near k = (0, 0.52, 0.5): 13.6 mₑ at 22° from [101], 16.5 along b and 53 at 10° from [10−1], with a harmonic mean of 19.6. Their density-of-states mass, that of one band with both spins which would hold as many carriers as all their valleys do, is 9.96 mₑ. At the edge's own wavevector, the next band of its spin lies 0.11 eV lower. Among the states within 0.1 eV of the edge, that vertical distance falls to zero. The other spin's edge lies about 0.71 eV lower.", "HSE06 puts the conduction bottom at zone-boundary point k = (1, 0, −0.5), so the electrons' masses may differ from these.", "HSE06 puts the valence top at zone-boundary point k = (1, 0, −0.5), so the holes' masses may differ from these.", "The gap of these bands, 0.92 eV, is well under HSE06's, 2.47, so their edges may be other states than the real ones, or have other shapes.", "The remaining notes are on the crystal's structure and ground state.", "The crystal's relaxation began in space group R-3m with 18 atoms in the primitive cell, and didn't keep that symmetry.", "The ground state's moments on plutonium are the spins alone, without the orbital moments that spin–orbit coupling brings. The real moments on plutonium, and their order, may be quite different, or they may vanish.", "Against the structure on which the magnetic orders were first compared, the lowest one's relaxation strains the crystal by up to 1.0% and shifts atoms by up to 0.15 Å."], "on_the_method": {"known_error": "We have no test on magnets or on bands as narrow as its electrons' and holes', whose masses depend strongly on the functional, and whose real carriers often hop as small polarons."}}, "run_times": {"this_property": ["r²SCAN single point with band energies, 4 runs (18 atoms, 5×5×5 k-mesh, spin-polarised): from 49 s (bands at 55 k-points) to 2.0 min (bands at 320 k-points) on 16 vCPUs (Intel Xeon), summing to 6.6 min.", "BoltzTraP2, band interpolation and Boltzmann transport (18 atoms, 11 bands, 211 irreducible k-points): 4 s on 4 vCPUs (AMD EPYC).", "Together these used 1.8 vCPU-hours."]}}